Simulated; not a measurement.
{"material": "AlN with In on 4.17% of the cation sites and Lu on 4.17% of the cation sites, stress-free", "wanted": "its permittivity, stiffness and piezoelectric constants", "series": ["AlN with 2 X on cation sites and 2 Lu on cation sites, in a cell of 48 formula units, stress-free: the element X changes", "AlN with 2 In on cation sites and 2 X on cation sites, in a cell of 48 formula units, stress-free: the element X changes", "AlN with n In on cation sites and n Lu on cation sites, in a cell of 48 formula units, stress-free: the number n changes"], "method": "Plane-wave PAW DFT in our DFT code, at 0 K, in a neutral periodic cell of 48 formula units, Al44In2Lu2N48, with a smooth cutoff centred at 570 eV (510 in HSE06). Structures were searched with the learned potential PET-MAD, and relaxed on the forces of r²SCAN+rVV10. The cations are in one fixed quasi-random arrangement. The cell's a and c are relaxed, and it keeps its hexagonal shape. Values in r²SCAN, PBEsol, LDA and HSE06 are each relaxed again in that functional, on its own lattice. Gaps are between the last filled and the first empty level on four k-points that include Γ, after a search for lower electronic states. Optical permittivities and Born charges are by perturbation theory, on k-points that our DFT code refines. The ions' harmonic response, the stiffness and the Berry phases are by finite differences on the k-point (¼, ¼, ¼), and in HSE06 on those four points.", "definitions": "Permittivities are relative and at fixed strain, stiffnesses are at fixed field, and piezoelectric constants are the proper ones. All are those of one domain, with no part from moving walls, hopping defects or a change of phase. Axis 3 is c, from a cation to the anion that it bonds along c, and the tensors are averaged about it. d33f = e33/C33 and e31f = e31 − e33·C13/C33 are a clamped film's, kt² = e33²/(e33² + ε₀·ε33·C33), and the sound speed is the longitudinal one at open circuit. The effective polar frequency is that at which one vibration with all the Born charges' strength would give the ions' part of the permittivity. The shifts are means along axis 3, for a field or a strain along it, and linearity is tested only there. Coordinations are Hoppe's effective ones.", "known_errors": ["Mean errors of r²SCAN+rVV10 against measurements at room temperature, with marks that were set beforehand: undoped wurtzites' stiffness, 5% on 15 values (mark 10%); undoped wurtzites' piezoelectric constants, 17% on 6 values (mark 20%); undoped wurtzites' static permittivity, 8% on 5 values (mark 15%); AlScN's stiffness, 5% on 14 values (mark 10%) and 8% on 6 changes with doping (mark 50%); AlScN's piezoelectric constants e, 10% on 11 values (mark 20%) and 22% on 2 changes with doping (mark 50%); AlScN's piezoelectric constants d, 13% on 7 values (mark 30%); d33 in wurtzite alloys other than AlScN, 57% on 4 values (mark 30%), which misses; their gain in d33, 37% on 6 changes with doping (mark 50%); AlN alloys' coupling, 36% on 7 values (mark 30%) and 65% on 2 changes with doping (mark 50%), which misses; AlN alloys' sound speed, 6% on 5 values (mark 7%) and 20% on 3 changes with doping (mark 50%); AlN alloys' static permittivity, 19% on 8 values (mark 20%); wurtzites' optical permittivity, 12% on 11 values (mark 10%) and 37% on 5 changes with doping (mark 50%), which misses.", "For AlN and its alloys alone, the sizes were off by these amounts: static permittivity −35 to +15% (9 values); constants e −13 to +24% (14 values); constants d −22 to +28% (9 values); coupling −4 to +94% (7 values); stiffness −16 to +14% (19 values); optical permittivity −6 to −3% (3 values).", "Most alloys' measured values are films' or resonators', and laboratories differ by up to about half, so that error may not all be the method's. Strained films, GaN's piezoelectric constants and hosts other than AlN, GaN and ZnO weren't checked against measurements.", "Against denser k-meshes, in three alloys, the semilocal permittivities, stiffnesses and e33 moved by 0.2% at most, and the shears' e by under 2%.", "In 8 polar cells VASP, along our DFT code's patterns of shifts, differed on average by 12.6% in the ions' part of ε33, 1.2% in e33 and 0.3% in C33.", "In 12 nitride alloys, the standard deviation between two or three quasi-random arrangements was 0 to 8% in e33, 1 to 12% in d33f and 0 to 5% in ε33."], "phases": {"wurtzite": {"static_permittivity_33": {"r²SCAN+rVV10": 9.67, "r²SCAN": 9.7, "PBEsol": 10.34, "LDA": 10.06, "HSE06": 9.66}, "static_permittivity_11": {"r²SCAN+rVV10": 8.13, "r²SCAN": 8.15, "PBEsol": 8.65, "LDA": 8.44, "HSE06": 8.08}, "optical_permittivity_33": {"r²SCAN+rVV10": 4.59, "r²SCAN": 4.57, "PBEsol": 5.01, "LDA": 4.9, "HSE06": 4.48}, "optical_permittivity_11": {"r²SCAN+rVV10": 4.4, "r²SCAN": 4.39, "PBEsol": 4.78, "LDA": 4.69, "HSE06": 4.31}, "e33_C_per_m2": {"r²SCAN+rVV10": 1.56, "r²SCAN": 1.51, "PBEsol": 1.62, "LDA": 1.69, "HSE06": 1.58}, "e31_C_per_m2": {"r²SCAN+rVV10": -0.62, "r²SCAN": -0.6, "PBEsol": -0.65, "LDA": -0.67, "HSE06": -0.62}, "e15_C_per_m2": {"r²SCAN+rVV10": -0.32, "r²SCAN": -0.31, "PBEsol": -0.34, "LDA": -0.36, "HSE06": -0.33}, "d33_pm_per_V": {"r²SCAN+rVV10": 6.1, "r²SCAN": 5.8, "PBEsol": 7.0, "LDA": 7.0, "HSE06": 6.2}, "d31_pm_per_V": {"r²SCAN+rVV10": -2.5, "r²SCAN": -2.4, "PBEsol": -2.9, "LDA": -2.9, "HSE06": -2.6}, "d15_pm_per_V": {"r²SCAN+rVV10": -2.9, "r²SCAN": -2.7, "PBEsol": -3.4, "LDA": -3.4, "HSE06": -2.9}, "d33f_pm_per_V": {"r²SCAN+rVV10": 4.45, "r²SCAN": 4.32, "PBEsol": 5.0, "LDA": 4.96, "HSE06": 4.54}, "e31f_C_per_m2": {"r²SCAN+rVV10": -1.12, "r²SCAN": -1.07, "PBEsol": -1.2, "LDA": -1.25, "HSE06": -1.13}, "thickness_coupling_kt2_percent": {"r²SCAN+rVV10": 7.5, "r²SCAN": 7.1, "PBEsol": 8.1, "LDA": 8.6, "HSE06": 7.7}, "C33_GPa": {"r²SCAN+rVV10": 352, "r²SCAN": 351, "PBEsol": 325, "LDA": 340, "HSE06": 348}, "C11_GPa": {"r²SCAN+rVV10": 376, "r²SCAN": 375, "PBEsol": 350, "LDA": 367, "HSE06": 375}, "C12_GPa": {"r²SCAN+rVV10": 140, "r²SCAN": 137, "PBEsol": 135, "LDA": 143, "HSE06": 140}, "C13_GPa": {"r²SCAN+rVV10": 112, "r²SCAN": 110, "PBEsol": 110, "LDA": 117, "HSE06": 113}, "C44_GPa": {"r²SCAN+rVV10": 112, "r²SCAN": 113, "PBEsol": 102, "LDA": 107, "HSE06": 113}, "sound_speed_along_c_km_per_s": {"r²SCAN+rVV10": 9.85, "r²SCAN": 9.84, "PBEsol": 9.53, "LDA": 9.66, "HSE06": 9.82}, "gap_eV": {"r²SCAN+rVV10": 4.23, "r²SCAN": 4.24, "PBEsol": 3.55, "LDA": 3.81, "HSE06": 4.99}, "lattice_constants_A": {"r²SCAN+rVV10": [3.147, 5.023], "r²SCAN": [3.151, 5.031], "PBEsol": [3.155, 5.033], "LDA": [3.13, 4.992], "HSE06": [3.149, 5.02]}, "what_explains_them_in_r²SCAN+rVV10": {"c_over_a": 1.596, "mean_u": 0.3826, "least_and_most_buckling_of_a_column_A": [0.45, 0.64], "volume_per_cation_site_A3": 21.54, "density_g_per_cm3": 3.917, "by_element": {"Al": {"coordination": 4.0, "bond_A": 1.896, "bader_charge_e": 2.5, "born_charge_11_33_e": [2.55, 2.7], "shift_against_N_pm_per_MV_per_cm": 0.21, "shift_against_N_pm_per_percent_of_strain": 0.88}, "In": {"coordination": 4.0, "bond_A": 2.112, "bader_charge_e": 1.54, "born_charge_11_33_e": [2.63, 2.79], "shift_against_N_pm_per_MV_per_cm": 0.28, "shift_against_N_pm_per_percent_of_strain": 1.88}, "Lu": {"coordination": 4.0, "bond_A": 2.132, "bader_charge_e": 1.94, "born_charge_11_33_e": [2.78, 3.13], "shift_against_N_pm_per_MV_per_cm": 0.32, "shift_against_N_pm_per_percent_of_strain": 2.53}, "N": {"coordination": 3.9, "bond_A": 1.904, "bader_charge_e": -2.43, "born_charge_11_33_e": [-2.56, -2.72]}}, "largest_shear_stress_that_the_held_shape_leaves_GPa": 0.3, "effective_polar_frequency_11_33_per_cm": [653, 593], "ions'_part_of_the_permittivity_33": {"linear": 5.08, "between fields of ±1 MV/cm": 5.08}, "with_the_ions_clamped": {"e33_C_per_m2": -0.47, "C33_GPa": 452}, "ions'_part_of_e33_C_per_m2": {"linear": 2.03, "between strains of ±0.5%": 2.03}}}}, "changes": {"from": "AlN, stress-free", "the wurtzite phase's static permittivity along c": {"r²SCAN+rVV10": 0.52, "r²SCAN": 0.53, "PBEsol": 0.55, "LDA": 0.53, "HSE06": 0.51, "methods_agree_on_the_sign": "yes"}, "the wurtzite phase's e33, in C/m²": {"r²SCAN+rVV10": 0.05, "r²SCAN": 0.05, "PBEsol": 0.03, "LDA": 0.05, "HSE06": 0.05, "methods_agree_on_the_sign": "yes"}, "the wurtzite phase's d33 with its plane clamped, in pm/V": {"r²SCAN+rVV10": 0.53, "r²SCAN": 0.51, "PBEsol": 0.52, "LDA": 0.53, "HSE06": 0.52, "methods_agree_on_the_sign": "yes"}, "the wurtzite phase's thickness coupling kt², in %": {"r²SCAN+rVV10": 0.7, "r²SCAN": 0.7, "PBEsol": 0.5, "LDA": 0.7, "HSE06": 0.6, "methods_agree_on_the_sign": "yes"}, "the wurtzite phase's C33, in GPa": {"r²SCAN+rVV10": -32, "r²SCAN": -33, "PBEsol": -29, "LDA": -31, "HSE06": -33, "methods_agree_on_the_sign": "yes"}}, "r²SCAN+rVV10_structure_of_the_wurtzite_phase": {"cell_A": [[9.442, 0.0, 0.0], [0.0, 10.902, 0.0], [0.0, 0.0, 10.046]], "fractional_positions": {"Al": "0.9991 0.0019 0.0001; 0.1653 0.2501 0.9996; 0.0015 0.1665 0.2504; 0.1595 0.4148 0.2467; 0.9951 0.9997 0.5004; 0.1606 0.2504 0.5000; 0.9998 0.1668 0.7495; 0.1615 0.4174 0.7547; 0.9983 0.5007 0.9998; 0.1644 0.7499 0.0007; 0.0031 0.6675 0.2500; 0.1622 0.9166 0.2455; 0.9947 0.4983 0.5006; 0.1613 0.7535 0.5001; 0.0007 0.6659 0.7497; 0.1626 0.9164 0.7555; 0.3323 0.0005 0.0007; 0.5005 0.2465 0.0046; 0.3304 0.1696 0.2469; 0.5061 0.4081 0.2469; 0.5067 0.2453 0.4954; 0.3312 0.1642 0.7540; 0.3308 0.5016 0.0080; 0.4962 0.7527 0.9958; 0.3290 0.6761 0.2478; 0.4994 0.9206 0.2456; 0.5033 0.7540 0.5059; 0.3283 0.6715 0.7540; 0.5015 0.9175 0.7551; 0.6684 0.0003 0.9997; 0.8341 0.2490 0.9999; 0.6696 0.1637 0.2496; 0.8365 0.4108 0.2504; 0.6729 0.9980 0.4998; 0.8337 0.2486 0.4992; 0.6687 0.1619 0.7495; 0.8375 0.4150 0.7508; 0.6697 0.4960 0.0007; 0.8386 0.7530 0.9964; 0.8382 0.9204 0.2492; 0.6758 0.4979 0.5027; 0.8353 0.7503 0.5054; 0.6700 0.6693 0.7515; 0.8351 0.9176 0.7506", "In": "0.3323 0.0001 0.4982; 0.4986 0.4140 0.7517", "Lu": "0.3327 0.5012 0.4855; 0.6666 0.6681 0.2450", "N": "0.0006 0.0042 0.1885; 0.1647 0.2506 0.1876; 0.9985 0.1637 0.4413; 0.1439 0.4081 0.4325; 0.0002 0.0011 0.6911; 0.1669 0.2508 0.6921; 0.0001 0.1671 0.9390; 0.1657 0.4172 0.9455; 0.9971 0.5016 0.1888; 0.1638 0.7505 0.1884; 0.9986 0.6643 0.4419; 0.1470 0.9120 0.4329; 0.9993 0.4996 0.6912; 0.1638 0.7534 0.6910; 0.0009 0.6656 0.9384; 0.1646 0.9165 0.9448; 0.3302 0.0028 0.1931; 0.5010 0.2430 0.1919; 0.3314 0.1852 0.4340; 0.5242 0.4068 0.4363; 0.3309 0.9972 0.7100; 0.4998 0.2303 0.6838; 0.3328 0.1679 0.9434; 0.4975 0.4155 0.9626; 0.3334 0.5013 0.2040; 0.4821 0.7614 0.1802; 0.3336 0.6915 0.4353; 0.5188 0.9116 0.4337; 0.3147 0.5098 0.6980; 0.4989 0.7510 0.6971; 0.3308 0.6668 0.9432; 0.5011 0.9193 0.9427; 0.6694 0.9992 0.1886; 0.8359 0.2464 0.1903; 0.6715 0.1616 0.4392; 0.8349 0.4138 0.4402; 0.6683 0.9967 0.6906; 0.8328 0.2490 0.6902; 0.6670 0.1668 0.9401; 0.8349 0.4145 0.9395; 0.6713 0.4815 0.1855; 0.8529 0.7607 0.1832; 0.6678 0.6657 0.4594; 0.8344 0.9141 0.4404; 0.6831 0.5064 0.6906; 0.8364 0.7523 0.6950; 0.6674 0.6665 0.9467; 0.8341 0.9189 0.9390"}}, "run_times": ["one phase's search with PET-MAD, and its r²SCAN+rVV10 relaxations in our DFT code, 2 runs (96 atoms): 94 to 164 s each on 8 vCPUs (Intel Xeon).", "r²SCAN+rVV10 relaxations and responses to fields and strains, for 1 phase, in our DFT code (96 atoms): 1,434 s on 16 vCPUs (Intel Xeon).", "the phases relaxed again in r²SCAN, in our DFT code, with steps from PET-MAD (96 atoms): 76 s on 8 vCPUs (Intel Xeon).", "r²SCAN relaxations and responses to fields and strains, for 1 phase, in our DFT code (96 atoms): 748 s on 16 vCPUs (Intel Xeon).", "the phases relaxed again in PBEsol, in our DFT code, with steps from PET-MAD (96 atoms): 37 s on 8 vCPUs (Intel Xeon).", "PBEsol relaxations and responses to fields and strains, for 1 phase, in our DFT code (96 atoms): 407 s on 16 vCPUs (Intel Xeon).", "the phases relaxed again in LDA, in our DFT code, with steps from PET-MAD (96 atoms): 75 s on 8 vCPUs (Intel Xeon).", "LDA relaxations and responses to fields and strains, for 1 phase, in our DFT code (96 atoms): 726 s on 16 vCPUs (Intel Xeon).", "HSE06 relaxations and responses to fields and strains, for 1 phase, in our DFT code (96 atoms): 10,268 s on 16 vCPUs (Intel Xeon)."]}